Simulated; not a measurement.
{"formula": "V2Pd9In", "space_group": "P4/mmm", "property": "altermagnetism and spin splitting", "method": {"name": "r²SCAN", "program": "dft", "known_error": "Its classing of a given order agreed with a second analysis for all 137 antiferromagnets in our tests, so it is as sure as the calculated order and structure."}, "notes": ["The remaining notes are on the crystal's structure and ground state.", "r²SCAN can give a metal moments that are too large, or that the real one lacks, and can choose the wrong order."], "structure": {"cell": {"a": 3.904, "c": 11.825}, "sites": [["V", "2g", 0, 0, 0.3326], ["Pd", "1c", 0.5, 0.5, 0], ["Pd", "2e", 0, 0.5, 0.5], ["Pd", "2h", 0.5, 0.5, 0.3381], ["Pd", "4i", 0, 0.5, 0.1769], ["In", "1a", 0, 0, 0]], "relaxed_in": "r²SCAN", "starting_structure": "a calculated one from the Alexandria database"}, "values": {"is_altermagnet": false, "largest_spin_moment_within_a_sphere_μB": 1.67}, "ground_state": {"method": "r²SCAN", "program": "dft", "energy_above_hull_meV_per_atom": 2, "magnetic_order": "antiferromagnetic"}, "notes_on_the_results": {"notes": ["In the calculated order, spins are opposed in all of the V–V pairs at 3.90 Å and in all at 3.96 Å. The real crystal's pattern can be another.", "It isn't an altermagnet, since a translation takes one spin's atoms to the other's, which makes the two spins' bands the same at every k-point. None of the orders that were searched is one."]}}